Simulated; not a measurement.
{"material": "amorphous B₃₉H₃₅N₂₆ at 2.630 g/cm³", "nominal_atomic_percent": {"B": 39.0, "H": 35.0, "N": 26.0}, "how_its_cells_were_made": "Learned potentials (NEPs) cooled 6 melts of about 133 atoms (starting temperature 3800 to 4000 K) at 8.7 to 130 K/ps, at the stated density. Of several coolings of each, the amorphous one of lowest energy was annealed by the learned potential PET-MAD. The amorphous ones were 6 from NEP89. VASP, in r²SCAN+rVV10 without spin, then relaxed each glass's atoms at 0 K. Springs hindered gas molecules from forming while it was hot. The density is an input. So fast a quench leaves far more dangling bonds than a real film has, and the composition may really crystallise or unmix.", "cell": "Number 2 of 6. One cell's values scatter about the glass's.", "atoms_in_the_cell": {"B": 52, "H": 46, "N": 34}, "structure": {"method": "A learned potential's quench, last relaxed in r²SCAN+rVV10 by our DFT code.", "cubic_cell_side_angstrom": 8.815, "positions_angstrom": {"B": [[1.94, 4.75, 0.45], [1.81, 6.4, 6.44], [5.64, 1.98, 2.54], [0.48, 1.85, 8.35], [6.07, 6.71, 1.51], [8.34, 3.95, 0.92], [2.9, 3.95, 3.05], [1.62, 4.06, 7.69], [0.68, 6.36, 8.64], [5.99, 3.63, 4.48], [3.05, 8.52, 5.64], [7.0, 2.56, 0.32], [2.71, 6.31, 4.27], [8.15, 2.11, 7.17], [5.2, 4.92, 8.31], [2.77, 8.43, 3.03], [8.74, 5.92, 4.71], [4.23, 1.81, 7.53], [8.48, 4.29, 7.13], [4.09, 6.31, 2.23], [8.47, 8.35, 3.38], [5.84, 0.85, 7.39], [0.36, 4.77, 8.58], [3.44, 1.84, 2.0], [5.28, 6.71, 8.0], [2.68, 1.91, 6.83], [7.13, 0.25, 1.34], [7.99, 5.63, 7.91], [8.68, 8.12, 5.72], [2.04, 4.11, 5.25], [0.2, 1.75, 2.07], [0.33, 6.13, 2.24], [8.46, 3.8, 5.58], [6.44, 5.93, 0.13], [3.09, 6.2, 0.95], [6.34, 4.23, 0.6], [0.46, 3.88, 3.28], [5.69, 5.28, 6.13], [8.44, 1.6, 4.55], [2.03, 8.53, 7.96], [3.41, 4.72, 1.69], [2.76, 1.85, 4.36], [0.03, 8.5, 0.87], [4.64, 3.97, 0.73], [5.98, 1.27, 5.0], [5.66, 4.33, 2.12], [7.03, 6.83, 7.59], [5.97, 7.79, 5.68], [5.74, 6.06, 3.92], [3.53, 4.94, 8.81], [5.47, 2.84, 6.95], [6.15, 8.39, 3.33]], "H": [[1.29, 0.31, 4.41], [1.2, 0.49, 6.32], [7.52, 6.64, 3.24], [2.61, 6.66, 8.19], [7.61, 8.75, 0.2], [4.56, 7.58, 8.3], [7.33, 7.93, 7.72], [8.61, 8.72, 6.74], [7.31, 3.75, 4.99], [1.47, 5.95, 2.37], [1.66, 8.21, 2.66], [3.17, 0.05, 0.95], [5.55, 1.23, 0.64], [7.23, 1.48, 4.5], [7.97, 3.37, 7.66], [2.39, 2.53, 8.71], [7.55, 4.77, 2.68], [4.3, 7.46, 3.85], [7.59, 7.74, 5.47], [4.53, 2.89, 0.34], [4.06, 1.55, 8.68], [0.9, 2.28, 5.85], [7.63, 5.69, 5.02], [2.93, 2.31, 1.07], [1.72, 3.8, 1.1], [4.47, 0.01, 1.83], [1.39, 1.67, 2.08], [4.48, 0.72, 3.83], [7.3, 8.62, 3.79], [2.35, 7.07, 1.16], [3.21, 4.82, 6.67], [1.59, 0.82, 0.82], [3.94, 4.66, 4.62], [7.9, 6.79, 0.88], [1.54, 3.85, 2.73], [4.62, 2.21, 1.85], [4.26, 6.98, 1.15], [4.43, 0.68, 7.18], [4.45, 2.58, 5.24], [1.62, 6.54, 4.01], [3.11, 8.57, 8.45], [3.81, 6.66, 6.06], [5.87, 0.06, 8.26], [7.65, 2.78, 3.14], [4.15, 8.62, 6.04], [8.65, 6.46, 6.58]], "N": [[1.02, 0.44, 0.06], [2.19, 4.86, 6.55], [5.8, 6.67, 6.6], [2.42, 2.64, 5.49], [0.26, 0.22, 4.52], [6.34, 1.54, 1.24], [5.52, 5.78, 2.53], [3.5, 0.33, 1.88], [8.51, 6.82, 3.4], [1.78, 2.58, 7.9], [3.51, 7.13, 3.28], [8.47, 4.7, 2.26], [5.39, 4.31, 7.03], [5.95, 3.3, 3.07], [5.5, 0.9, 3.6], [2.15, 0.43, 6.65], [6.72, 2.08, 7.65], [8.68, 2.31, 5.78], [5.81, 7.38, 4.32], [5.47, 2.59, 5.4], [2.89, 0.4, 4.32], [3.1, 2.53, 3.21], [0.6, 4.47, 4.63], [2.94, 6.95, 5.64], [8.45, 0.34, 2.12], [2.99, 4.79, 4.28], [5.64, 4.99, 4.78], [0.08, 7.03, 0.99], [6.1, 0.32, 6.02], [8.63, 2.49, 3.31], [1.72, 7.03, 7.8], [0.5, 6.73, 5.81], [6.28, 8.03, 1.93], [8.56, 2.47, 0.79]]}}, "density": {"method": "It's an input.", "g_per_cm3": 2.63}, "pressure": {"method": "The static pressure at that density, in r²SCAN+rVV10 by our DFT code.", "known_error": "It was within 1.5 GPa of VASP's in 19 films. It depends on the quench, and isn't a prediction of a deposited film's stress.", "caution": "Some of these results are doubtful; see the notes after them.", "gpa": 33.7, "notes_on_the_results": {"caution": ["At this density the quenched network is strongly compressed, so the values below aren't those of a film that is free of stress."]}}, "thermal_conductivity": {"method": "Calculated by the harmonic theory of Allen and Feldman, in r²SCAN+rVV10 without spin, by our plane-wave PAW DFT code. That relaxed the cell's atoms again at its volume, to 0.003 eV/Å, and found its force constants by perturbation theory, at 500 eV and the k-point (¼, ¼, ¼). They were interpolated to 4×4×4 wavevectors, with the long-ranged forces of the Born charges. A mode's diffusivity sums its couplings to the others by the heat flux, and we gave that sum's delta function a Gaussian's standard deviation of 2.6 meV, which is four spacings of the lower half of the modes. The modes have Bose–Einstein statistics, and the structure is frozen at every temperature. Anharmonicity, the long free paths of sound waves, any electrons' heat and a film's interfaces are left out.", "known_error": "It failed its check, and can read far too low. For 17 films of silicon nitride, silicon and carbon at room temperature, it gave a median 0.7 of the measured value, and 0.4 to 1.0 for eight in ten. It told them apart no better than one constant does. Hydrogenated silicon came out at a third of the measured value, and a bulk diamond-like carbon at under a tenth. Three carbon films read 0.8 to 1.5 at room temperature, and 0.4 to 0.9 at 100 K.", "cautions": ["Some of these results are doubtful; see the notes after them."], "at_300_k_w_per_m_k": 2.04, "along_x_y_and_z_at_300_k_w_per_m_k": [1.2, 2.69, 2.24], "by_temperature_w_per_m_k": {"100 K": 0.533, "150 K": 0.977, "200 K": 1.39, "250 K": 1.75, "300 K": 2.04, "400 K": 2.49, "500 K": 2.78, "600 K": 2.99}, "notes_on_the_results": {"cautions": ["In this cell, halving or doubling the Gaussian changes the value at 300 K by 11%.", "In this cell, halving or doubling the Gaussian changes the value at 100 K by 29%."]}}, "dielectric_response": {"method": "Perturbation theory in r²SCAN+rVV10 by our DFT code, on a shifted 2×2×2 mesh, with the ions' part from the harmonic modes at Γ. One soft mode can dominate that part in a cell.", "known_error": "These weren't checked against measurements, and defect levels in a quenched cell's gap can inflate them. In 16 cells the electronic constant was a median 7% above that of a method in VASP, and the static one 11%.", "electronic_dielectric_constant": 6.06, "static_dielectric_constant": 9.91, "mean_born_charges_e": {"B": 1.29, "H": 0.02, "N": -2.01}}, "run_times": ["r²SCAN+rVV10 relaxation, perturbation theory with a field and Allen–Feldman sums in our DFT code (132 atoms): 451 s on 16 vCPUs (AMD EPYC)."]}